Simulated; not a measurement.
{"subject": "Diffusion of one Ir adatom on one layer of pseudomorphic Ir on Cu(111)", "series": ["Adatoms on one layer of pseudomorphic Ir on Cu(111), in which the adatom changes", "Ir adatoms on Cu(111), with a pseudomorphic cap beneath them, in which the cap changes"], "substrate": "The cell has Cu₄₈Ir₁₆ and one adatom, in 10.07 × 10.07 Å at 60°, and is 21.7 Å high. It was cut from the fcc crystal (a = 3.561 Å in r²SCAN+rVV10), with close-packed rows along x, and its lowest 32 atoms are held. The added element's arrangement is a chosen model, begun on the sites that continue the metal's own stacking, and wasn't compared with others, such as mixed, clustered or misfitted ones. The clean slab was relaxed in each semilocal method, also from one random shake, which found nothing lower by over 0.02 eV. The lowest site's slab was also relaxed without its adatom. That found nothing lower in PBEsol and RPBE. It ended under that clean slab, by 0.23 eV in r²SCAN+rVV10 (with atoms moved by up to 0.8 Å). So there adsorption energies count from that reconstructed layer, which this cell's size may select, and whose arrangement the site may or may not share. The clean surface's other values, the changes from it and the names of places are of the first structure. No other reconstruction was tried, whatever the real face does.", "method": {"r²SCAN+rVV10": "Plane-wave PAW in the DFT code, with a cutoff of 570 eV (the middle of a smooth one), 3 × 3 k-points centred on Γ, Gaussian smearing of 0.15 eV extrapolated to zero, and a dipole correction. Spin is collinear, with a free moment. Each site and saddle is converged to 0.03 eV/Å on DFT's own forces, and each saddle's DFT curvature along its path is negative or nearly zero, unless a doubt says otherwise. Forces had an SCF tolerance of 1e-6 eV an atom, which is looser than the default. Each energy had the default, and the program's search for lower electronic states.", "PBEsol": "Converged in the same way at its own lattice constant (+0.1%), with a cutoff of 420 eV. r²SCAN+rVV10's points didn't give its barriers, so it had a search of its own, from those paths.", "RPBE": "Converged in the same way at its own lattice constant (+3.2%), with a cutoff of 420 eV. r²SCAN+rVV10's points didn't give its barriers, so it had a search of its own, from those paths.", "search": "The learned potential PET-MAD-S v1.6.0 and then PET-OMAD-S v1.0.0, corrected to this case's 107 r²SCAN+rVV10 points, proposed the structures. From 6 unlike places it found 9 sites and traced 21 paths between sites, and 6 exchanges with one surface atom, of which DFT followed the lowest if it came within about 0.6 eV of the hops. Every energy here is DFT's, but which sites a saddle joins, and the stability of each point in other directions, rest on that corrected potential.", "left_out": "The energies have no zero-point or thermal part, and no spin–orbit coupling. The cell is neutral, and the surface has no defects but those named."}, "known_errors": ["No measurement on a strained, capped, alloyed or partly covered metal was compared. Against 87 measured barriers on flat faces, mostly of metals, r²SCAN+rVV10's median error is 26% (0.08 eV), more often too high than too low, which misses our mark of 20%. Between cases that share an adatom or a substrate and differ by over 0.1 eV, it has the right order in 169 of 186 pairs, with a mean error of 47% of the mean difference. The measurements have errors too, and those of different laboratories sometimes differ severalfold. On the 67 that all three have, the median errors are 25% in r²SCAN+rVV10, 26% in PBEsol and 19% in RPBE.", "Against 26 measured adsorption energies of metal atoms, nearly all on metals, r²SCAN+rVV10's median error is 26% (0.53 eV; always guessing the measured median gives 15%), and it binds too strongly in 21. That misses our mark of 10%.", "A harder search from other starts, begun on another potential, was made for 24 random cases of this sort. It changed none of 31 barriers by over 0.03 eV, and 2 more had a value in only one of the searches. Rearranged structures are only met by chance, and it met one over 0.1 eV below the usual search's lowest in 1 of those cases. In one its lowest site was 1.6 eV (20%) higher.", "In 15 random cases on flat metals, two more layers with a finer k-mesh and more vacuum changed barriers by a mean of 0.01 eV (2% of their mean size) and at most 0.03 eV, and adsorption energies by a mean of 0.04 eV (1% or less of their mean size) and at most 0.14 eV. In 1 case the larger cell gave no barrier. In one more the two cells' lowest sites were unlike structures, 2.8 eV apart.", "In 11 random cases on flat metals, a wider cell changed barriers by a mean of 0.01 eV (3% of their mean size) and at most 0.07 eV, and adsorption energies by a mean of 0.04 eV (1% of their mean size) and at most 0.11 eV. In one more the two cells' lowest sites were unlike structures, 1.1 eV apart."], "meanings": "An adsorption energy is from the clean slab and the free atom, and is negative where the atom binds. A barrier for hopping is the highest saddle on the lowest route that was found from the adatom's lowest site to a copy of it, less that site's energy. A structure counts as rearranged, and not as a site, if an atom of the slab has left its place, or if the adatom lies over 2 Å below where it would touch the slab from above (by covalent radii). In an exchange the adatom takes a surface atom's place, and that atom becomes the adatom. Its barrier also counts from the lowest site.", "energies_eV": {"barrier for hopping, in the easiest direction": {"r²SCAN+rVV10": 0.261, "PBEsol": 0.528, "RPBE": 0.379}, "barrier for exchange with a surface atom": {"r²SCAN+rVV10": 0.696, "PBEsol": 0.881}, "adsorption energy": {"r²SCAN+rVV10": -5.605, "PBEsol": -6.321, "RPBE": -4.884}}, "agreement_between_methods": ["The barrier for hopping spans 0.267 eV among these 3 methods, or 69% of their mean size.", "The adsorption energy spans 1.437 eV among these 3 methods, or 26% of their mean size.", "Of the easiest hop and exchange, the easiest hop is lower in r²SCAN+rVV10 and PBEsol.", "They agree on the sign of each energy that more than one of them gives."], "rates_per_second": {"about": "At 25, 100, 250 and 400 °C, for crossing one copy of that saddle from the site that its barrier counts from, by transition-state theory with no tunnelling or recrossing. The prefactors haven't been checked against measurements, and an error of 0.1 eV in a barrier changes a rate 49-fold at 25 °C and 5.6-fold at 400 °C.", "hopping, in the easiest direction": {"prefactor": "6.2e12, 7.8e12, 1.1e13, 1.4e13 (assumed to be kT/h, so these rates may be tenfold off or more)", "r²SCAN+rVV10": "2.4e8, 2.3e9, 3.3e10, 1.6e11", "PBEsol": "7.4e3, 5.7e5, 8.9e7, 1.6e9", "RPBE": "2.4e6, 5.9e7, 2.4e9, 2.0e10", "fastest_over_slowest": "3.3e4, 4.0e3, 3.7e2, 1.0e2"}, "exchange with a surface atom": {"prefactor": "6.2e12, 7.8e12, 1.1e13, 1.4e13 (assumed to be kT/h, so these rates may be tenfold off or more)", "r²SCAN+rVV10": "1.1e1, 3.1e3, 2.2e6, 8.6e7", "PBEsol": "8.0e-3, 9.8e0, 3.6e4, 3.6e6", "fastest_over_slowest": "1.3e3, 3.2e2, 61, 24"}}, "routes_in_r²SCAN+rVV10": {"barrier for hopping, in the easiest direction": "Routes of this height span the whole plane. On the corrected potential one of them has 10 moves, of 0.3, 0.4, 0.3, 0.2, 0.1, 0.3, 0.6, 0.3, 0.1 and 0.2 Å, and advances by (-1.3, -2.2) Å. A move of under 0.3 Å is the surface's own rearrangement, such as a dimer's flip. At its highest saddle it is mostly the surface's atoms that move.", "barrier for exchange with a surface atom": "On the corrected potential the Ir atom that is pushed out ends 2.4 Å from where the adatom was."}, "sites_and_saddles_in_r²SCAN+rVV10": {"lowest site": {"nearest_neighbours_A": "1 Ir at 2.47, 1 Ir at 2.48, 1 Ir at 2.50, 1 Ir at 2.57", "height_over_the_clean_slab's_outermost_atom_A": 2.08, "most_displaced_atom_of_the_slab": "Ir, by 1.01 Å, with its neighbours 2 Ir at 2.56, 1 Ir at 2.58, 1 Ir at 2.63, 1 Ir at 2.64, 1 Ir at 2.65 Å", "adatom's_Bader_charge_e": -0.03, "adatom's_Hirshfeld_moment_muB": 0.0, "atoms_around_the_adatom_A": "Ir 0.00 0.00 0.00; Ir -0.66 -1.00 -2.15; Ir 0.57 1.32 -2.02; Ir 1.86 -0.84 -1.45; Ir -1.90 1.20 -1.25; Ir 0.44 -3.05 -1.07; Ir -3.21 -0.87 -2.17; Ir 3.15 1.37 -2.03; Ir -0.85 3.43 -2.13"}, "saddle of the hop": {"energy_over_the_lowest_site_eV": 0.261, "nearest_neighbours_A": "1 Ir at 2.46, 1 Ir at 2.49, 1 Ir at 2.53, 1 Ir at 2.54", "height_over_the_clean_slab's_outermost_atom_A": 2.09, "most_displaced_atom_of_the_slab": "Ir, by 0.82 Å", "adatom's_Bader_charge_e": -0.02, "adatom's_Hirshfeld_moment_muB": 0.0, "adatom's_rough_share_of_the_motion_along_the_path": 0.0, "atoms_around_the_adatom_A": "Ir 0.00 0.00 0.00; Ir 0.66 1.17 -2.06; Ir -0.68 -1.02 -2.17; Ir -1.85 1.17 -1.27; Ir 1.87 -1.04 -1.37; Ir -3.14 -1.08 -1.65; Ir 0.63 -3.20 -2.08; Ir -0.64 3.31 -2.11; Ir 3.17 1.09 -2.15"}, "saddle of the exchange": {"energy_over_the_lowest_site_eV": 0.696, "nearest_neighbours_A": "1 Ir at 2.43, 3 Ir at 2.54, 1 Ir at 2.55", "height_over_the_clean_slab's_outermost_atom_A": 1.3, "most_displaced_atom_of_the_slab": "Ir, by 2.81 Å, with its neighbours 1 Ir at 2.43, 2 Ir at 2.46 Å", "adatom's_Bader_charge_e": -0.02, "adatom's_Hirshfeld_moment_muB": 0.37, "cell's_moment_muB": 1.57, "adatom's_rough_share_of_the_motion_along_the_path": 0.52, "atoms_around_the_adatom_A": "Ir 0.00 0.00 0.00; Ir 2.02 -1.17 0.70; Ir -0.91 1.98 -1.30; Ir -2.17 -0.20 -1.30; Ir -0.95 -2.30 -0.54; Ir 1.52 1.97 -0.54; Ir 2.75 -0.09 -1.39; Ir 1.46 -2.34 -1.39; Cu -0.93 -0.91 -3.42; Cu 0.32 1.27 -3.42; Cu 1.55 -0.89 -3.51"}, "other site 1": {"energy_over_the_lowest_site_eV": 0.007, "nearest_neighbours_A": "1 Ir at 2.49, 1 Ir at 2.51, 1 Ir at 2.53, 1 Ir at 2.61, 1 Ir at 2.90", "height_over_the_clean_slab's_outermost_atom_A": 1.99, "most_displaced_atom_of_the_slab": "Ir, by 1.18 Å, with its neighbours 1 Ir at 2.56, 1 Ir at 2.61, 2 Ir at 2.62, 1 Ir at 2.64, 1 Ir at 2.66, 1 Ir at 2.90 Å", "adatom's_Bader_charge_e": -0.04, "adatom's_Hirshfeld_moment_muB": 0.0, "atoms_around_the_adatom_A": "Ir 0.00 0.00 0.00; Ir -0.49 -0.92 -2.26; Ir 0.59 1.51 -1.92; Ir 1.96 -0.59 -1.48; Ir -1.84 1.44 -1.17; Ir 0.60 -2.73 -0.81; Ir -1.96 -2.81 -1.54; Ir -3.08 -0.63 -2.14; Ir 3.24 1.65 -1.94"}, "other site 2": {"energy_over_the_lowest_site_eV": 0.034, "nearest_neighbours_A": "1 Ir at 2.46, 1 Ir at 2.49, 1 Ir at 2.51, 1 Ir at 2.61", "height_over_the_clean_slab's_outermost_atom_A": 2.03, "most_displaced_atom_of_the_slab": "Ir, by 1.00 Å, with its neighbours 1 Ir at 2.58, 1 Ir at 2.59, 2 Ir at 2.61, 1 Ir at 2.62, 1 Ir at 2.67, 1 Ir at 3.02 Å", "adatom's_Bader_charge_e": -0.03, "adatom's_Hirshfeld_moment_muB": 0.0, "atoms_around_the_adatom_A": "Ir 0.00 0.00 0.00; Ir -0.35 -0.95 -2.24; Ir 1.00 1.25 -1.91; Ir -1.53 1.29 -1.52; Ir 2.12 -0.95 -1.17; Ir -2.65 -1.02 -1.04; Ir 1.00 -3.12 -2.09; Ir -0.24 3.49 -2.04; Ir -1.52 -3.15 -2.07"}, "other site 3": {"energy_over_the_lowest_site_eV": 0.181, "nearest_neighbours_A": "1 Ir at 2.47, 1 Ir at 2.48, 1 Ir at 2.52, 1 Ir at 2.54", "height_over_the_clean_slab's_outermost_atom_A": 2.14, "most_displaced_atom_of_the_slab": "Ir, by 0.97 Å, with its neighbours 1 Ir at 2.52, 1 Ir at 2.57, 1 Ir at 2.59, 1 Ir at 2.60, 1 Ir at 2.65, 1 Ir at 2.66, 1 Ir at 2.70 Å", "adatom's_Bader_charge_e": -0.03, "adatom's_Hirshfeld_moment_muB": 0.0, "cell's_moment_muB": 0.55, "atoms_around_the_adatom_A": "Ir 0.00 0.00 0.00; Ir 0.74 1.10 -2.08; Ir -0.56 -1.14 -2.13; Ir 1.95 -1.08 -1.17; Ir -1.79 1.09 -1.42; Ir -3.03 -1.09 -2.19; Ir 0.73 -3.29 -2.01; Ir -0.56 3.25 -2.22; Ir 3.25 0.90 -2.16"}}, "in_the_other_searches": {"PBEsol": {"lowest site": {"place": "an hcp hollow (above an atom of the second layer)", "nearest_neighbours_A": "3 Ir at 2.43", "size_of_the_adatom's_moment_muB": 0.0}, "saddle of the easiest hop": {"place": "0.3 Å from a bridge", "nearest_neighbours_A": "2 Ir at 2.42, 1 Ir at 2.46", "size_of_the_adatom's_moment_muB": 0.0}}, "RPBE": {"lowest site": {"place": "an hcp hollow (above an atom of the second layer)", "nearest_neighbours_A": "3 Ir at 2.45", "size_of_the_adatom's_moment_muB": 0.0}, "saddle of the easiest hop": {"place": "0.3 Å from an fcc hollow (above no atom of the second layer)", "nearest_neighbours_A": "2 Ir at 2.46, 1 Ir at 2.49", "size_of_the_adatom's_moment_muB": 0.0}}}, "clean_surface": {"work_function_eV": {"r²SCAN+rVV10": 5.76, "PBEsol": 5.72, "RPBE": 5.53}, "top_layer's_d_band_centre_from_the_Fermi_level_eV": {"r²SCAN+rVV10": {"Ir": -2.49}}}, "free_atom": {"moment_muB": {"r²SCAN+rVV10": 3.0, "PBEsol": 3.0, "RPBE": 3.0}}, "run_times": ["r²SCAN+rVV10 relaxation of a bulk metal in the DFT code (1 atoms): 8 s on 8 vCPUs (AMD EPYC).", "r²SCAN+rVV10 relaxation of a clean slab (64 atoms): 889 s on 16 vCPUs (AMD EPYC).", "search for sites and paths on the learned potential PET-MAD-S v1.6.0 (65 atoms): 2,338 s on 8 vCPUs (Intel Xeon).", "r²SCAN+rVV10 single points that steer the search in the DFT code, 24 runs (65 atoms): 202 to 1,003 s each on 16 vCPUs (AMD EPYC, Intel Xeon).", "search for sites and paths on the learned potential PET-OMAD-S v1.0.0, corrected to the DFT points so far, 15 runs (65 atoms): 244 to 1,334 s each on 16 vCPUs (AMD EPYC, Intel Xeon).", "search for sites and paths on the learned potential PET-OMAD-S v1.0.0, corrected to the DFT points so far, 13 runs (65 atoms): 130 to 1,127 s each on 8 vCPUs (AMD EPYC, Intel Xeon).", "r²SCAN+rVV10 points that settle a minimum, and its search for lower states, in the DFT code, 4 runs (65 atoms): 872 to 2,690 s each on 16 vCPUs (AMD EPYC, Intel Xeon).", "r²SCAN+rVV10 points that settle a saddle, and its search for lower states, in the DFT code, 7 runs (65 atoms): 721 to 1,906 s each on 16 vCPUs (AMD EPYC, Intel Xeon).", "r²SCAN+rVV10 single point of a clean slab, with the search for lower states, in the DFT code (64 atoms): 807 s on 16 vCPUs (AMD EPYC).", "r²SCAN+rVV10 states of a free atom in the DFT code (1 atoms): 242 s on 8 vCPUs (AMD EPYC).", "PBEsol relaxation of a bulk metal in the DFT code (1 atoms): 7 s on 8 vCPUs (AMD EPYC).", "PBEsol relaxation of a clean slab, 2 runs (64 atoms): 15 to 177 s each on 16 vCPUs (AMD EPYC).", "PBEsol single point of a clean slab, with the search for lower states, in the DFT code (64 atoms): 260 s on 16 vCPUs (AMD EPYC).", "PBEsol states of a free atom in the DFT code (1 atoms): 30 s on 8 vCPUs (AMD EPYC).", "PBEsol points that settle a minimum, and its search for lower states, in the DFT code, 5 runs (65 atoms): 289 to 902 s each on 16 vCPUs (AMD EPYC, Intel Xeon).", "PBEsol points that settle a saddle, and its search for lower states, in the DFT code, 9 runs (65 atoms): 141 to 916 s each on 16 vCPUs (AMD EPYC, AMD EPYC 9755, Intel Xeon).", "PBEsol single points that steer the search in the DFT code, 7 runs (65 atoms): 29 to 185 s each on 16 vCPUs (AMD EPYC, Intel Xeon).", "PBEsol points that settle a saddle, and its search for lower states, in the DFT code, 8 runs (65 atoms): 30 to 68 s each on one H100.", "RPBE relaxation of a bulk metal in the DFT code (1 atoms): 6 s on 8 vCPUs (AMD EPYC).", "RPBE relaxation of a clean slab, 2 runs (64 atoms): 20 to 181 s each on 16 vCPUs (AMD EPYC).", "RPBE single point of a clean slab, with the search for lower states, in the DFT code (64 atoms): 306 s on 16 vCPUs (AMD EPYC).", "RPBE states of a free atom in the DFT code (1 atoms): 49 s on 8 vCPUs (AMD EPYC).", "RPBE points that settle a minimum, and its search for lower states, in the DFT code, 4 runs (65 atoms): 263 to 677 s each on 16 vCPUs (AMD EPYC, Intel Xeon).", "RPBE points that settle a saddle, and its search for lower states, in the DFT code, 6 runs (65 atoms): 338 to 1,183 s each on 16 vCPUs (AMD EPYC, Intel Xeon).", "search for sites and paths on the learned potential PET-MAD-S v1.6.0, corrected to the DFT points so far, 2 runs (65 atoms): 523 to 892 s each on 16 vCPUs (AMD EPYC).", "RPBE single points that steer the search in the DFT code (65 atoms): 245 s on 16 vCPUs (Intel Xeon).", "search for sites and paths on the learned potential PET-MAD-S v1.6.0, corrected to the DFT points so far, 7 runs (65 atoms): 136 to 990 s each on 8 vCPUs (AMD EPYC, Intel Xeon).", "r²SCAN+rVV10 points that settle a saddle, and its search for lower states, in the DFT code, 2 runs (65 atoms): 51 to 58 s each on one H100.", "PBEsol single points that steer the search in the DFT code, 5 runs (65 atoms): 9 to 16 s each on one H100.", "PBEsol points that settle a minimum, and its search for lower states, in the DFT code (65 atoms): 41 s on one H100.", "RPBE points that settle a saddle, and its search for lower states, in the DFT code, 3 runs (65 atoms): 43 to 91 s each on one H100.", "RPBE single points that steer the search in the DFT code (65 atoms): 13 s on one H100.", "RPBE points that settle a minimum, and its search for lower states, in the DFT code (65 atoms): 37 s on one H100.", "r²SCAN+rVV10 points that settle a minimum, and its search for lower states, in the DFT code (65 atoms): 80 s on one H100.", "r²SCAN+rVV10 relaxation of a clean slab (64 atoms): 26 s on one H100.", "r²SCAN+rVV10 single point of a clean slab, with the search for lower states, in the DFT code (64 atoms): 36 s on one H100.", "PBEsol relaxation of a clean slab (64 atoms): 12 s on one H100.", "PBEsol single point of a clean slab, with the search for lower states, in the DFT code (64 atoms): 17 s on one H100.", "RPBE relaxation of a clean slab (64 atoms): 13 s on one H100.", "RPBE single point of a clean slab, with the search for lower states, in the DFT code (64 atoms): 18 s on one H100."]}